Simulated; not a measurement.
{"formula": "TiV5", "space_group": "P-1", "property": "magnetic ground state among collinear orders", "method": {"name": "r²SCAN", "program": "dft", "known_error": "On metals of V to Ni other than oxides and halides in our tests, it told rightly whether a magnet has a net moment or is an antiferromagnet in 82 of 96, made strong magnets' net moments 14% too large on average, and gave moments to 13 of 22 that have no magnetic order. Its competing phases and elements may have used any of our builds. Put on one zero, their energies agreed within 0.13 meV per atom in nine of ten, but about one magnetic run in fifty ended in another state."}, "notes": ["The moments are spins alone, and a site's is that within a sphere whose radius is about 0.4 of its atom's shortest bond.", "A label such as V1 counts that element's sites, in the structure's order.", "Plain r²SCAN's moments in the antiferromagnetic metals that we tested were about right where the measured ones are large, but 1 to 2 μB too high where those are about 2 μB or less. Plain r²SCAN also gives moments, small or large, to many metals that have no magnetic order."], "caution": "Some of these results are doubtful; see the notes after them.", "structure": {"cell": {"a": 4.079, "b": 4.774, "c": 5.087, "alpha": 67.21, "beta": 69.14, "gamma": 72.86}, "sites": [["Ti", "1a", 0, 0, 0], ["V", "1g", 0, 0.5, 0.5], ["V", "2i", 0.3393, 0.3549, 0.9998], ["V", "2i", 0.3391, 0.8348, 0.4917]], "relaxed_in": "r²SCAN", "starting_structure": "a calculated one from the Alexandria database"}, "values": {"magnetic_order": "antiferromagnetic", "kind_of_order_is_decided_in_this_method": true, "net_moment_μB_per_formula_unit": 0.0, "site_moments_μB": {"V1": [0.78, -0.78], "V2": [0.04, -0.04], "V3": [0.68, -0.68]}, "list_of_orders": [{"order": "the ground state's order (spins opposed in all of the V3–V3 pairs at 2.37 Å, none of the V1–V3 pairs at 2.69 Å and all of the V3–V3 pairs at 4.41 Å)", "energy_meV_per_magnetic_atom": -8.8}, {"order": "spins opposed in all of the V3–V3 pairs at 2.37 Å, none of the V1–V3 pairs at 2.69 Å and none of the V3–V3 pairs at 4.41 Å (0.4 μB on only 3/5 of the V)", "energy_meV_per_magnetic_atom": -2.7}, {"order": "no moments", "energy_meV_per_magnetic_atom": 0}]}, "ground_state": {"method": "r²SCAN", "program": "dft", "energy_above_hull_meV_per_atom": 38}, "notes_on_the_results": {"notes": ["By their coarse meshes of k-points, the list's energies can be several meV off.", "Spins are opposed in all of the V3–V3 pairs at 2.37 Å and in all of the V1–V3 pairs at 2.38 Å. The spins form alternating (100) layers, 1.3 Å apart. DFT often gives a metal weak moments that the real one lacks, so this one's may not be real.", "This is the lowest state found from 37 collinear starts. The list's distances and energies, per magnetic atom, are from rougher runs with fewer k-points, on the structure relaxed from parallel spins. With the two compared states relaxed and with the full k-points, this state lies 10.8 meV per magnetic atom below the state without moments. The atoms that count as magnetic here are 3/5 of the V."]}}